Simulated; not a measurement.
{"formula": "Ca2TiPt3Si4", "space_group": "P-4m2", "property": "electric field gradients and quadrupole couplings", "method": {"name": "r²SCAN", "program": "dft", "known_error": "These runs use's own PAW data, which differ from the ground state's."}, "notes": ["The gradients are for atoms at rest. Vzz is the tensor's principal value of largest size. A coupling is the size of eQVzz/h, for the isotope's tabulated quadrupole moment Q (Stone, IAEA, INDC(NDS)-0833, 2021). A site's number counts its element's sites in the structure's order.", "Spin–orbit coupling is left out, which can move the gradients at and beside Pt. In our tests it moved some heavy elements' by next to nothing, and Bi's in Bi₂Se₃ by over half."], "caution": "Some of these results are doubtful; see the notes after them.", "values": {"sites": {"Ca": {"Vzz_1e21_V_per_m2": 1.01, "asymmetry": 0.52, "isotope": "43Ca", "quadrupole_coupling_size_MHz": 0.992, "highest_NQR_line_MHz": 0.207}, "Ti": {"Vzz_1e21_V_per_m2": 1.02, "asymmetry": 0.0, "isotope": "49Ti", "quadrupole_coupling_size_MHz": 6.09, "highest_NQR_line_MHz": 1.3}, "Pt1": {"Vzz_1e21_V_per_m2": 8.51, "asymmetry": 0.0, "Vzz_axis": "along c"}, "Pt2": {"Vzz_1e21_V_per_m2": -11.3, "asymmetry": 0.31, "Vzz_axis": "along c (towards a neighbouring Si)"}, "Si1": {"Vzz_1e21_V_per_m2": -2.49, "asymmetry": 0.0}, "Si2": {"Vzz_1e21_V_per_m2": -3.11, "asymmetry": 0.0}, "Si3": {"Vzz_1e21_V_per_m2": -4.08, "asymmetry": 0.76}}}, "structure": {"cell": {"a": 4.112, "c": 10.502}, "sites": [["Ca", "2g", 0, 0.5, 0.2538], ["Ti", "1a", 0, 0, 0], ["Pt", "1b", 0.5, 0.5, 0], ["Pt", "2g", 0, 0.5, 0.6221], ["Si", "1c", 0.5, 0.5, 0.5], ["Si", "1d", 0, 0, 0.5], ["Si", "2g", 0, 0.5, 0.8575]], "relaxed_in": "r²SCAN", "starting_structure": "a calculated one from the Alexandria database"}, "ground_state": {"method": "r²SCAN", "program": "dft", "energy_above_hull_meV_per_atom": 49, "magnetic_order": "none"}, "notes_on_the_results": {"notes": ["By Löwdin's projections in the DFT code, Pt1's d orbitals hold 8.94 electrons, and dxy + dx²−y² − (dxz + dyz)/2 − dz² is −0.04, with z along the axis of Vzz; Pt2's d orbitals hold 8.97 electrons, and dxy + dx²−y² − (dxz + dyz)/2 − dz² is −0.04, with z along the axis of Vzz. These counts move charge from anions to cations, so they compare only between sites with like neighbours, and to about 0.03 electron. A positive imbalance makes Vzz more positive, but uneven p orbitals, which aren't counted, often outweigh it.", "The gradient at Pt1 and Pt2 is what is left of large parts that cancel.", "At Ca, Ti, Si1, Si2 and Si3, a coarser mesh of k-points may change the gradient by up to a quarter, or by 0.04 × 10²¹ V/m² where it is small.", "We haven't compared a gradient at Pt1 and Pt2 with measurement, so the known error doesn't cover it."]}, "run_times": {"this_property": ["r²SCAN single point with electric field gradients (10 atoms, 2,250 k-points): 3.1 min on 4 vCPUs (Intel Xeon).", "r²SCAN single point with electric field gradients on a coarser k-mesh as a check (10 atoms, 1,014 k-points): 33 s on 4 vCPUs (Intel Xeon).", "r²SCAN single point (10 atoms, 486 k-points): 32 s on 4 vCPUs (AMD EPYC).", "Together these used 17 vCPU-minutes."]}}